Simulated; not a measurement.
{"subject": "A step of wet etching: the Si–O bond of Si(OH)₂F–OSiH₃, attacked in water by H₂O₂, keeping its O–O bond, with 3 further water molecules", "context": "The cluster is a free molecule that stands for one site of SiO₂, with no lattice to hold it. The etchant is met in peroxide baths. Clusters and etchants are crossed systematically, so this needn't be a workable etch, and one step's rate isn't a film's etch rate.", "cluster_smiles": "O[Si:1](O)(F)[O:2][SiH3]", "etchant_smiles": "[OH:3]O", "numbered_atoms": "1 is the centre, 2 leaves it, and 3 or an atom like it attacks. Protons on N, O, S and halogens are free to move, so the names are of the starting forms.", "total_charge": 0, "method": {"search": "A learned potential (OrbMol-v2), with a correction for the solvent that we fitted to DFT, searched at random for the complexes, intermediates and saddles, with protons passing directly or by way of the other molecules. It kept only paths on which the named etchant breaks the named bond, though a water may bind the centre too, and which leave the cluster's other bonds whole. So an attack by another of the molecules, on another bond or on a capping group may be faster. Most of that search ran on a quicker network that we taught to copy the potential, which then refined the lowest. All structures are closed shells, so no path by way of radicals, or of the solid's own electrons and holes, was searched.", "structures_and_vibrations": "B3LYP-D4 in PySCF, in a C-PCM continuum of water with SMD's radii (but at least 2 Å for metals), then converged the lowest candidates, followed each saddle downhill to both its ends by relaxations in short steps, and gave the vibrations, by differences of its forces. Its basis is def2-SVP on H to F, and def2-TZVP on heavier atoms without the main groups' f functions, with diffuse functions on N, chalcogens and halogens. Every structure, vibration and energy here is from DFT or beyond. ", "energies": "Final energies are single points by PySCF, in the def2-TZVPD basis with density fitting, in SMD's continuum of water at 25 °C, with SMD18's radii for Br and I and at least 2 Å for each metal. Elements past Kr have def2's scalar-relativistic core potentials, and there is no other relativity, no spin–orbit coupling and no counterpoise correction. The second continuum is C-PCM, with 1.2 times the van der Waals radii (1.32 Å for H, and at least 2.4 Å for metals) and no surface tensions. The values in a vacuum are on the same structures. There most ions with two or more negative charges don't bind their last electrons, which only the basis holds in. CCSD(T) is a composite estimate of its basis limit in a vacuum, with ωB97M-V's solvation energy added: Hartree–Fock in quadruple zeta, MP2's correlation extrapolated from triple and quadruple zeta (both by PySCF), and Psi4's DLPNO-CCSD(T) less its local MP2 in triple zeta, with its normal cut-offs, but for a tight one on pairs and looser ones on triples. The bases are jun-cc-pV(n+d)Z for H, B to F and Al to Cl, cc-pwCVnZ for the d block, and aug-cc-pwCVnZ less its highest diffuse shell for the heavier p block, with core potentials from Cu on. The d block's outer cores and the heavier p block's d shells are correlated, and other cores are frozen. On 14 small reactions of ours, the local approximation was 0.014 eV (0.6% of their mean size) from canonical CCSD(T) on average, and at most 0.04 eV (3%), and bound every complex a little too weakly.", "charges_and_bond_orders": "Charges, Wiberg's bond orders (both in intrinsic atomic orbitals) and frontier levels are ωB97M-V's in SMD. Atoms are numbered by their lines in that point's own structure, and angles are in degrees.", "free_energies": "A free energy adds to each method's energy the zero-point and thermal terms of a rigid rotor and harmonic oscillator, with Grimme's free-rotor entropy for soft modes, at 1 mol/L. Each state is the lowest arrangement that was found for it, with no symmetry number or entropy of conformers, so values are for one bond. Changes of conformer and of hydrogen bonds, the moves of protons away from an intermediate's centre or within the reactants' and products' complexes, and a metal's uptake of water are all taken to be fast.", "barriers_and_rates": "The barrier is the largest rise in free energy along the path, from the separate reactants, their complex, or any intermediate that is reached before that rise's top. B3LYP-D4, with estimated thermal terms, judges which minima off the path are so reached. But where such a minimum seemed deep enough to raise the barrier, and its way in lay within about 30 kJ/mol of that top, ωB97M-V at 25 °C settles it for all methods. Every method's barrier is along the path that is lowest by ωB97M-V, which needn't be its own lowest. Rates are Eyring's, with no tunnelling or recrossing. The continuum is that of pure water at 25 °C at every temperature, which is a rough stand-in for a hot or concentrated bath, and its own entropy is counted in the energy. Bringing molecules together costs a gas's entropy here, so a barrier from the separate reactants probably grows too fast with temperature, by roughly 15 kJ/mol in 100 K, and these rates give no reliable activation energy."}, "known_errors": "These calculations missed their check against measurements, in every method. On 31 measured rates of molecules in water, ωB97M-V's barriers are 13 kJ/mol (17%) off on average, which is over a hundredfold in rate. It orders 49 of 53 clearly different pairs of molecules' rates rightly, but its differences are about as far off as the measured ones are large. Against 19 etch rates of Si, Ge and their compounds, each taken as one site's barrier, it's 27 kJ/mol (30%) off, and orders only 16 of 21 clear pairs rightly, so it doesn't predict selectivities. Its 22 activation energies are 30 kJ/mol (51%) too low on average. No molecule tested an oxidation, fluoride's attack on Si, or any bond of Si or Ge but Si–O, and nothing tested HfO₂, ZrO₂, a low-k film or any III–V compound but AlN. For Si–O bonds, ωB97M-V's barriers are 13 kJ/mol (19%) too high on average for four methylsiloxanes with H₃O⁺ and OH⁻, but 30 (30%) too low against six etch rates of silica. In our own tests, three new searches in place of the one, with an earlier and less thorough way of following them up, moved 102 barriers by 4 kJ/mol (6%) on average, 13 of them by over 10, and by at most 26. Converging and vibrating the structures again in a triple-zeta basis on every atom moved 21 smaller cases' barriers by 1.2 kJ/mol (1.4%) on average, and by at most 4. The forces leave out the grid's response. Adding it, on a finer grid, moved 34 structures' free energies by 0.3 kJ/mol on average (0.4% of a typical barrier), and by at most 3.", "separate_reactants": {"about": "The zero of every level is the cluster alone at 1 mol/L, and the etchant together with its waters at 1 mol/L, each in the continuum.", "cluster": {"centre": "Si2", "centre's_charge": 2.03, "centre's_neighbours": [{"atoms": "Si2–O5", "group": "O(Si), which leaves", "length_ang": 1.601, "bond_order": 0.75, "charge": -1.02, "hydrogen_bonds_accepted": 0}, {"atoms": "Si2–O1", "group": "OH", "length_ang": 1.622, "bond_order": 0.77, "charge": -0.91, "hydrogen_bonds_accepted": 0, "angle_from_the_leaving_atom": 113}, {"atoms": "Si2–O3", "group": "OH", "length_ang": 1.62, "bond_order": 0.77, "charge": -0.91, "hydrogen_bonds_accepted": 0, "angle_from_the_leaving_atom": 109}, {"atoms": "Si2–F4", "group": "F", "length_ang": 1.611, "bond_order": 0.62, "charge": -0.59, "hydrogen_bonds_accepted": 0, "angle_from_the_leaving_atom": 107}], "highest_filled_eV": -11.373, "lowest_empty_eV": 0.613, "imaginary_modes_counted_as_real_per_cm": ["38i"]}, "etchant_with_its_waters": {"molecules": "H₂O₂ + 3 H₂O", "highest_filled_eV": -10.452}}, "mechanism": "associative: the centre takes a new group, and the bond breaks afterwards", "lowest_path_found": [{"point": "the reactants' complex", "molecules": "Si₂H₅O₃F + H₂O₂ + 3 H₂O", "free_energy_at_25_C_kJ_per_mol": {"ωB97M-V": 17.3, "PBE0-D3(BJ)": 11.6, "r²SCAN-D4": 10.3, "LC-ωPBE-D3(BJ)": 17.6, "CCSD(T)": 21.5, "ωB97M-V in C-PCM": 17.4}, "energy_without_thermal_terms_by_ωB97M-V_kJ_per_mol": -43.8, "centre": "Si2", "centre's_charge": 2.0, "centre's_neighbours": [{"atoms": "Si2–O5", "group": "O(Si), which leaves", "length_ang": 1.613, "bond_order": 0.73, "charge": -1.02, "hydrogen_bonds_accepted": 0}, {"atoms": "Si2–O1", "group": "OH", "length_ang": 1.628, "bond_order": 0.75, "charge": -0.9, "hydrogen_bonds_accepted": 1, "angle_from_the_leaving_atom": 110}, {"atoms": "Si2–O3", "group": "OH", "length_ang": 1.61, "bond_order": 0.81, "charge": -0.94, "hydrogen_bonds_accepted": 0, "angle_from_the_leaving_atom": 115}, {"atoms": "Si2–F4", "group": "F", "length_ang": 1.609, "bond_order": 0.62, "charge": -0.59, "hydrogen_bonds_accepted": 0, "angle_from_the_leaving_atom": 106}]}, {"point": "saddle 1", "what": "Between the two ends of its descents, Si2–O7 forms and H20 moves from O7 to O9.", "unstable_mode_per_cm": "392i", "that_mode_mostly_changes": ["O9–H20", "O7–H20"], "free_energy_at_25_C_kJ_per_mol": {"ωB97M-V": 48.7, "PBE0-D3(BJ)": 46.9, "r²SCAN-D4": 35.9, "LC-ωPBE-D3(BJ)": 47.8, "CCSD(T)": 58.7, "ωB97M-V in C-PCM": 49.9}, "energy_without_thermal_terms_by_ωB97M-V_kJ_per_mol": -9.3, "note": "By ωB97M-V, with the thermal terms, it lies under a neighbouring minimum, and so is no barrier from that side.", "centre": "Si2", "centre's_charge": 1.92, "centre's_neighbours": [{"atoms": "Si2–O5", "group": "O(Si), which leaves", "length_ang": 1.64, "bond_order": 0.69, "charge": -1.02, "hydrogen_bonds_accepted": 0}, {"atoms": "Si2–O1", "group": "OH", "length_ang": 1.653, "bond_order": 0.74, "charge": -0.91, "hydrogen_bonds_accepted": 0, "angle_from_the_leaving_atom": 120}, {"atoms": "Si2–O3", "group": "OH", "length_ang": 1.678, "bond_order": 0.67, "charge": -0.88, "hydrogen_bonds_accepted": 1, "angle_from_the_leaving_atom": 118}, {"atoms": "Si2–F4", "group": "F", "length_ang": 1.675, "bond_order": 0.53, "charge": -0.63, "hydrogen_bonds_accepted": 0, "angle_from_the_leaving_atom": 97}, {"atoms": "Si2–O7", "group": "OH(O)", "length_ang": 1.949, "bond_order": 0.36, "charge": -0.43, "hydrogen_bonds_accepted": 0, "angle_from_the_leaving_atom": 83}], "other_changing_bonds": [{"atoms": "O7–H20", "length_ang": 1.189, "bond_order": 0.43}, {"atoms": "O9–H20", "length_ang": 1.226, "bond_order": 0.4}]}, {"point": "intermediate 1", "what": "an adduct", "molecules": "Si₂H₆O₅F⁻ + H₃O⁺ + 2 H₂O", "free_energy_at_25_C_kJ_per_mol": {"ωB97M-V": 58.5, "PBE0-D3(BJ)": 55.6, "r²SCAN-D4": 44.6, "LC-ωPBE-D3(BJ)": 59.1, "CCSD(T)": 68.9, "ωB97M-V in C-PCM": 63.0}, "energy_without_thermal_terms_by_ωB97M-V_kJ_per_mol": -14.4, "centre": "Si2", "centre's_charge": 1.91, "centre's_neighbours": [{"atoms": "Si2–O5", "group": "O(Si), which leaves", "length_ang": 1.665, "bond_order": 0.67, "charge": -1.02, "hydrogen_bonds_accepted": 0}, {"atoms": "Si2–O1", "group": "OH", "length_ang": 1.678, "bond_order": 0.69, "charge": -0.88, "hydrogen_bonds_accepted": 1, "angle_from_the_leaving_atom": 122}, {"atoms": "Si2–O3", "group": "OH", "length_ang": 1.678, "bond_order": 0.69, "charge": -0.88, "hydrogen_bonds_accepted": 1, "angle_from_the_leaving_atom": 118}, {"atoms": "Si2–F4", "group": "F", "length_ang": 1.719, "bond_order": 0.5, "charge": -0.64, "hydrogen_bonds_accepted": 0, "angle_from_the_leaving_atom": 92}, {"atoms": "Si2–O7", "group": "O(O)", "length_ang": 1.819, "bond_order": 0.47, "charge": -0.51, "hydrogen_bonds_accepted": 1, "angle_from_the_leaving_atom": 89}]}, {"point": "saddle 2", "what": "Between the two ends of its descents, H21 moves from O9 to O5.", "unstable_mode_per_cm": "546i", "that_mode_mostly_changes": ["O5–H21", "O9–H21"], "free_energy_at_25_C_kJ_per_mol": {"ωB97M-V": 77.6, "PBE0-D3(BJ)": 75.2, "r²SCAN-D4": 63.2, "LC-ωPBE-D3(BJ)": 78.2, "CCSD(T)": 90.2, "ωB97M-V in C-PCM": 80.2}, "energy_without_thermal_terms_by_ωB97M-V_kJ_per_mol": 11.3, "centre": "Si2", "centre's_charge": 1.91, "centre's_neighbours": [{"atoms": "Si2–O5", "group": "O(Si), which leaves", "length_ang": 1.843, "bond_order": 0.43, "charge": -0.92, "hydrogen_bonds_accepted": 1}, {"atoms": "Si2–O1", "group": "OH", "length_ang": 1.665, "bond_order": 0.71, "charge": -0.9, "hydrogen_bonds_accepted": 0, "angle_from_the_leaving_atom": 87}, {"atoms": "Si2–O3", "group": "OH", "length_ang": 1.677, "bond_order": 0.68, "charge": -0.88, "hydrogen_bonds_accepted": 1, "angle_from_the_leaving_atom": 91}, {"atoms": "Si2–F4", "group": "F", "length_ang": 1.677, "bond_order": 0.54, "charge": -0.63, "hydrogen_bonds_accepted": 0, "angle_from_the_leaving_atom": 178}, {"atoms": "Si2–O7", "group": "O(O)", "length_ang": 1.709, "bond_order": 0.64, "charge": -0.57, "hydrogen_bonds_accepted": 0, "angle_from_the_leaving_atom": 83}], "other_changing_bonds": [{"atoms": "O5–H21", "length_ang": 1.233, "bond_order": 0.39}, {"atoms": "O9–H21", "length_ang": 1.187, "bond_order": 0.44}]}, {"point": "intermediate 2", "what": "an adduct", "molecules": "Si₂H₇O₅F + 3 H₂O", "free_energy_at_25_C_kJ_per_mol": {"ωB97M-V": 72.5, "PBE0-D3(BJ)": 73.2, "r²SCAN-D4": 64.8, "LC-ωPBE-D3(BJ)": 75.1, "CCSD(T)": 82.2, "ωB97M-V in C-PCM": 72.8}, "energy_without_thermal_terms_by_ωB97M-V_kJ_per_mol": 3.7, "centre": "Si2", "centre's_charge": 1.92, "centre's_neighbours": [{"atoms": "Si2–O5", "group": "OH(Si), which leaves", "length_ang": 1.881, "bond_order": 0.39, "charge": -0.85, "hydrogen_bonds_accepted": 0}, {"atoms": "Si2–O1", "group": "OH", "length_ang": 1.66, "bond_order": 0.71, "charge": -0.9, "hydrogen_bonds_accepted": 0, "angle_from_the_leaving_atom": 84}, {"atoms": "Si2–O3", "group": "OH", "length_ang": 1.673, "bond_order": 0.69, "charge": -0.89, "hydrogen_bonds_accepted": 1, "angle_from_the_leaving_atom": 88}, {"atoms": "Si2–F4", "group": "F", "length_ang": 1.674, "bond_order": 0.55, "charge": -0.63, "hydrogen_bonds_accepted": 0, "angle_from_the_leaving_atom": 177}, {"atoms": "Si2–O7", "group": "O(O)", "length_ang": 1.697, "bond_order": 0.66, "charge": -0.57, "hydrogen_bonds_accepted": 0, "angle_from_the_leaving_atom": 82}]}, {"point": "saddle 3", "what": "Between the two ends of its descents, Si2–O5 breaks.", "unstable_mode_per_cm": "143i", "that_mode_mostly_changes": ["Si2–O5"], "free_energy_at_25_C_kJ_per_mol": {"ωB97M-V": 76.1, "PBE0-D3(BJ)": 78.8, "r²SCAN-D4": 70.4, "LC-ωPBE-D3(BJ)": 83.5, "CCSD(T)": 86.0, "ωB97M-V in C-PCM": 73.4}, "energy_without_thermal_terms_by_ωB97M-V_kJ_per_mol": 11.8, "centre": "Si2", "centre's_charge": 1.96, "centre's_neighbours": [{"atoms": "Si2–O5", "group": "OH(Si), which leaves", "length_ang": 2.305, "bond_order": 0.19, "charge": -0.88, "hydrogen_bonds_accepted": 0}, {"atoms": "Si2–O1", "group": "OH", "length_ang": 1.634, "bond_order": 0.75, "charge": -0.89, "hydrogen_bonds_accepted": 0, "angle_from_the_leaving_atom": 79}, {"atoms": "Si2–O3", "group": "OH", "length_ang": 1.642, "bond_order": 0.74, "charge": -0.88, "hydrogen_bonds_accepted": 1, "angle_from_the_leaving_atom": 82}, {"atoms": "Si2–F4", "group": "F", "length_ang": 1.629, "bond_order": 0.59, "charge": -0.6, "hydrogen_bonds_accepted": 0, "angle_from_the_leaving_atom": 179}, {"atoms": "Si2–O7", "group": "O(O)", "length_ang": 1.677, "bond_order": 0.67, "charge": -0.57, "hydrogen_bonds_accepted": 0, "angle_from_the_leaving_atom": 78}]}, {"point": "the products' complex", "molecules": "SiH₃O₄F + SiH₄O + 3 H₂O", "free_energy_at_25_C_kJ_per_mol": {"ωB97M-V": 48.3, "PBE0-D3(BJ)": 42.2, "r²SCAN-D4": 37.9, "LC-ωPBE-D3(BJ)": 51.9, "CCSD(T)": 52.0, "ωB97M-V in C-PCM": 48.5}, "energy_without_thermal_terms_by_ωB97M-V_kJ_per_mol": -11.3, "centre": "Si2", "centre's_charge": 2.01, "centre's_neighbours": [{"atoms": "Si2–O5", "group": "OH(Si), which leaves", "length_ang": 3.741, "bond_order": 0, "charge": -0.89, "hydrogen_bonds_accepted": 1}, {"atoms": "Si2–O1", "group": "OH", "length_ang": 1.613, "bond_order": 0.79, "charge": -0.93, "hydrogen_bonds_accepted": 0}, {"atoms": "Si2–O3", "group": "OH", "length_ang": 1.607, "bond_order": 0.81, "charge": -0.93, "hydrogen_bonds_accepted": 0}, {"atoms": "Si2–F4", "group": "F", "length_ang": 1.605, "bond_order": 0.62, "charge": -0.59, "hydrogen_bonds_accepted": 0}, {"atoms": "Si2–O7", "group": "O(O)", "length_ang": 1.663, "bond_order": 0.67, "charge": -0.59, "hydrogen_bonds_accepted": 0}]}], "barrier": {"at_25_C_kJ_per_mol": {"ωB97M-V": 77.6, "PBE0-D3(BJ)": 78.8, "r²SCAN-D4": 70.4, "LC-ωPBE-D3(BJ)": 83.5, "CCSD(T)": 90.2, "ωB97M-V in C-PCM": 80.2}, "range_over_the_methods_kJ_per_mol": 19.8, "that_range_as_percent_of_ωB97M-V's_barrier": 26, "by_ωB97M-V_it_runs": "from the separate reactants to saddle 2", "its_parts_by_ωB97M-V_kJ_per_mol": {"energy_in_a_vacuum": -1.5, "the_continuum": 12.8, "zero_point_energy": 4.7, "thermal_enthalpy": -6.9, "minus_T_times_entropy": 68.5}, "the_same_rise_by_the_structures'_B3LYP-D4_kJ_per_mol": 76.4}, "rates": [{"celsius": 25, "barrier_by_ωB97M-V_kJ_per_mol": 77.6, "log10_of_the_rate_per_second_with_1_mol_per_L_of_etchant": {"ωB97M-V": -0.8, "PBE0-D3(BJ)": -1.0, "r²SCAN-D4": 0.5, "LC-ωPBE-D3(BJ)": -1.8, "CCSD(T)": -3.0, "ωB97M-V in C-PCM": -1.3}, "log10_of_the_dilute_rate_constant_from_the_separate_reactants_by_ωB97M-V_L_per_mol_s": -0.8}, {"celsius": 80, "barrier_by_ωB97M-V_kJ_per_mol": 90.1, "log10_of_the_rate_per_second_with_1_mol_per_L_of_etchant": {"ωB97M-V": -0.5, "PBE0-D3(BJ)": -0.4, "r²SCAN-D4": 0.8, "LC-ωPBE-D3(BJ)": -1.1, "CCSD(T)": -2.3, "ωB97M-V in C-PCM": -0.8}}], "net_reaction": {"about": "That bond's reaction with the neutral reagent, between separate molecules in the continuum with no explicit water, each at 1 mol/L but for water, which is pure. Against eight measured equilibria, ωB97M-V's net reactions are 28 kJ/mol (109%) too favourable for the four in which HF replaces a borate's OH, and 6 (47%) off on average for the rest.", "smiles": "OO + O[Si](O)(F)O[SiH3] >> OO[Si](O)(O)F + O[SiH3]", "free_energy_at_25_C_kJ_per_mol": {"ωB97M-V": 33.7, "PBE0-D3(BJ)": 35.3, "r²SCAN-D4": 30.2, "LC-ωPBE-D3(BJ)": 38.3, "CCSD(T)": 35.1, "ωB97M-V in C-PCM": 33.8}, "energy_without_thermal_terms_by_ωB97M-V_kJ_per_mol": 35.1}, "other_saddles_or_held_points": {"about": "These are the structures' own B3LYP-D4 energies, with no thermal terms, above the reactants' complex. None is on the paths above.", "list": [{"between": ["the reactants' complex", "an adduct"], "is_a_saddle": true, "energy_kJ_per_mol": 37.6, "changing_bonds_ang": ["Si–O 2.31"]}, {"between": ["the products' complex", "intermediate 1"], "is_a_saddle": true, "energy_kJ_per_mol": 86.8, "changing_bonds_ang": ["Si–O 2.32"]}]}, "starts_in_the_search": 9997, "series": ["Si–OSiH₃, with OH or F on the centre, in which what changes is the number of F groups on the centre", "Si(OH)₂F–OSiH₃ with each etchant"], "structures_ang": {"the separate cluster": ["O -0.941 -0.602 2.108", "Si -0.196 0.343 1.020", "O 1.367 0.497 1.417", "F -0.907 1.789 1.046", "O -0.298 -0.211 -0.478", "Si 0.208 -0.415 -2.037", "H -1.900 -0.738 2.070", "H 1.624 0.772 2.311", "H -0.472 0.583 -2.893", "H -0.159 -1.785 -2.459", "H 1.676 -0.231 -2.105"], "the reactants' complex": ["O -0.099 1.582 -1.000", "Si 0.652 0.403 -1.834", "O -0.392 -0.416 -2.747", "F 1.679 1.080 -2.870", "O 1.538 -0.504 -0.838", "Si 1.823 -1.893 0.005", "O -2.266 -0.186 0.802", "O -2.482 1.157 0.328", "O 1.101 2.359 1.261", "O -0.132 0.105 2.348", "O -2.164 -1.809 -1.389", "H 0.366 1.945 -0.196", "H -1.084 -0.978 -2.281", "H 2.586 -1.544 1.222", "H 0.539 -2.535 0.367", "H 2.619 -2.813 -0.841", "H -1.477 -0.094 1.420", "H -1.697 1.317 -0.253", "H 2.072 2.374 1.240", "H 0.839 3.221 1.625", "H 0.342 0.911 2.041", "H -0.354 0.280 3.275", "H -1.802 -2.673 -1.139", "H -2.206 -1.291 -0.547"], "saddle 1": ["O -2.919 1.237 0.971", "Si -1.763 0.696 -0.080", "O -0.935 1.774 -1.063", "F -2.903 0.319 -1.248", "O -1.152 -0.817 0.088", "Si -0.947 -2.287 -0.611", "O -0.399 1.143 1.238", "O -0.208 2.561 1.406", "O 1.840 0.349 0.814", "O 2.063 -2.246 1.435", "O 1.618 0.857 -1.790", "H -2.598 1.538 1.833", "H -1.400 2.030 -1.874", "H -1.988 -2.541 -1.636", "H -1.036 -3.320 0.447", "H 0.389 -2.350 -1.250", "H 1.920 0.467 -0.175", "H -0.185 2.868 0.474", "H 1.935 -0.625 1.011", "H 0.694 0.714 1.050", "H 2.272 -2.806 0.670", "H 2.793 -2.398 2.056", "H 0.734 1.262 -1.641", "H 2.176 1.575 -2.126"], "intermediate 1": ["O -0.016 0.309 1.725", "Si 0.818 -0.170 0.350", "O 0.182 -1.353 -0.656", "F 1.715 -1.331 1.245", "O 2.203 0.606 -0.153", "Si 3.824 0.384 0.044", "O -0.162 1.110 -0.493", "O 0.279 1.338 -1.849", "O -2.400 -1.526 -1.504", "O -2.741 0.682 1.958", "O -2.672 0.858 -0.603", "H 0.253 -0.175 2.520", "H 0.535 -2.240 -0.488", "H 4.207 0.499 1.472", "H 4.502 1.452 -0.729", "H 4.252 -0.938 -0.476", "H -2.437 -1.595 -2.471", "H 1.236 1.497 -1.711", "H -1.647 1.038 -0.601", "H -1.436 -1.530 -1.271", "H -1.764 0.530 1.973", "H -3.135 -0.126 2.323", "H -2.875 0.769 0.396", "H -2.719 -0.087 -1.000"], "saddle 2": ["O 0.194 -2.440 1.571", "Si 0.105 -0.834 1.142", "O -1.380 -0.077 0.963", "F 0.220 -0.289 2.724", "O 0.047 -1.407 -0.609", "Si 0.002 -2.967 -1.207", "O 1.510 -0.025 0.601", "O 1.943 1.141 1.338", "O 0.287 0.475 -2.112", "O 0.662 2.591 -0.614", "O -1.528 2.673 0.939", "H 0.253 -2.611 2.522", "H -1.823 -0.257 0.121", "H -1.195 -3.685 -0.719", "H 1.233 -3.714 -0.868", "H -0.086 -2.811 -2.680", "H 0.888 3.430 -1.044", "H 1.649 1.846 0.710", "H -0.528 0.596 -2.628", "H 0.422 1.322 -1.569", "H 0.161 -0.461 -1.393", "H -0.160 2.758 -0.075", "H -1.354 3.050 1.815", "H -1.522 1.695 1.072"], "intermediate 2": ["O -0.043 -2.334 1.721", "Si 0.028 -0.734 1.284", "O -1.378 0.118 0.974", "F 0.169 -0.184 2.859", "O -0.070 -1.413 -0.468", "Si -0.395 -3.015 -0.924", "O 1.468 -0.051 0.699", "O 2.092 0.974 1.502", "O 0.193 0.236 -2.344", "O 1.264 3.117 0.106", "O -1.089 2.114 -0.904", "H -0.042 -2.516 2.671", "H -1.719 0.590 1.750", "H -1.683 -3.451 -0.354", "H 0.716 -3.904 -0.535", "H -0.488 -2.941 -2.400", "H 1.105 3.890 0.669", "H 1.813 1.799 1.011", "H -0.263 1.035 -1.976", "H 1.122 0.492 -2.459", "H 0.069 -0.724 -1.249", "H 0.378 2.870 -0.251", "H -1.352 1.439 -0.233", "H -1.894 2.594 -1.149"], "saddle 3": ["O 0.691 -1.809 2.139", "Si 0.229 -0.342 1.586", "O -1.333 -0.106 1.138", "F 0.191 0.533 2.960", "O 0.258 -1.574 -0.363", "Si 0.689 -3.175 -0.525", "O 1.419 0.447 0.706", "O 1.432 1.880 0.939", "O 0.135 0.039 -2.415", "O -0.042 2.500 -1.206", "O -2.320 2.370 0.243", "H 0.872 -1.875 3.090", "H -1.620 -0.626 0.371", "H -0.242 -4.010 0.265", "H 2.081 -3.403 -0.077", "H 0.576 -3.522 -1.964", "H -0.923 2.571 -0.749", "H 0.968 2.207 0.117", "H 0.087 0.955 -2.044", "H 0.939 0.025 -2.957", "H 0.248 -0.976 -1.178", "H 0.072 3.317 -1.714", "H -2.367 3.032 0.949", "H -2.041 1.541 0.690"], "the products' complex": ["O 2.040 -0.182 -2.279", "Si 1.126 -1.396 -1.740", "O 1.315 -1.869 -0.216", "F 1.539 -2.680 -2.609", "O 0.582 -0.338 1.807", "Si -0.091 -0.907 3.215", "O -0.430 -0.953 -2.124", "O -1.409 -1.870 -1.564", "O -2.540 -0.128 0.074", "O 1.195 2.283 -1.624", "O -0.498 1.684 0.468", "H 1.784 0.752 -2.053", "H 1.045 -1.288 0.550", "H 0.665 -2.131 3.562", "H 0.039 0.099 4.299", "H -1.526 -1.231 3.029", "H -1.867 0.586 0.178", "H -1.885 -1.252 -0.928", "H 0.191 0.468 1.365", "H -3.305 0.298 -0.340", "H 0.739 2.705 -2.370", "H 1.899 2.904 -1.374", "H 0.085 1.950 -0.284", "H -0.691 2.496 0.959"]}, "run_times": ["search by a learned potential (OrbMol-v2) plus a model of solvation (24 atoms): 632 s on 32 vCPUs (AMD EPYC).", "convergence of saddles, with the descents to their ends, by B3LYP-D4 in C-PCM water, in PySCF, 9 runs (24 atoms): 59 to 965 s each on 8 vCPUs (AMD EPYC, Intel Xeon).", "relaxation of the lowest candidates by B3LYP-D4 in C-PCM water, in PySCF, 4 runs (24 atoms): 330 to 435 s each on 8 vCPUs (AMD EPYC, Intel Xeon).", "vibrations by B3LYP-D4 in C-PCM water, in PySCF, 7 runs (24 atoms): 612 to 926 s each on 16 vCPUs (AMD EPYC, Intel Xeon).", "def2-TZVPD single points in PySCF, in four functionals in SMD water, and in ωB97M-V also in C-PCM and a vacuum, 14 runs (4 to 24 atoms): 22 to 916 s each on 4 vCPUs (AMD EPYC, Intel Xeon).", "search by a learned potential (OrbMol-v2) plus a model of solvation, 2 runs (11 to 13 atoms): 97 to 121 s each on 16 vCPUs (AMD EPYC).", "relaxation of the lowest candidates by B3LYP-D4 in C-PCM water, in PySCF, 5 runs (4 to 13 atoms): 17 to 236 s each on 4 vCPUs (AMD EPYC).", "vibrations by B3LYP-D4 in C-PCM water, in PySCF, 5 runs (4 to 13 atoms): 13 to 245 s each on 4 vCPUs (AMD EPYC, Intel Xeon).", "search by a learned potential (OrbMol-v2) plus a model of solvation, 3 runs (4 to 9 atoms): 18 to 172 s each on 4 vCPUs (AMD EPYC)."]}